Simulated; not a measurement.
{"formula": "Cu2ZnSnS4", "space_group": "I-4", "property": "relaxed structure and ground state", "method": {"name": "SCAN", "program": "VASP 6.6.1", "in_general": "The crystal is relaxed with density functional theory in VASP, a plane-wave PAW code, using SCAN, a meta-GGA functional, with spin. DFT starts from a learned potential's guess (PET-MAD or PET-OMat) where that lies near the starting structure, and from the starting structure too where the guess goes far. A few collinear magnetic orders are tried wherever a moment survives, and the relaxation keeps the starting symmetry unless such an order lowers it. All this is at 0 K, for perfectly ordered crystals, without zero-point energy, spin–orbit coupling, a Hubbard U or long-range dispersion forces. VASP gives the energies, forces and stresses, and our own optimiser moves the atoms and the cell, with the stress corrected for the finite cutoff."}, "structure": {"cell": {"a": 5.4, "c": 10.803}, "sites": [["Cu", "2a", 0, 0, 0], ["Cu", "2c", 0, 0.5, 0.25], ["Zn", "2b", 0, 0, 0.5], ["Sn", "2d", 0, 0.5, 0.75], ["S", "8g", 0.2417, 0.2653, 0.3793]], "relaxed_in": "SCAN", "starting_structure": "a measured one from the Crystallography Open Database", "before_relaxation": {"space_group": "I-4", "cell": {"a": 5.434, "c": 10.85}, "sites": [["Cu", "2a", 0, 0, 0], ["Cu", "2c", 0, 0.5, 0.25], ["Zn", "2b", 0, 0, 0.5], ["Sn", "2d", 0, 0.5, 0.75], ["S", "8g", 0.2434, 0.2562, 0.3782]]}}, "values": {"volume_Å3_per_atom": 19.69, "density_g_per_cm3": 4.63, "formation_energy_eV_per_atom": -0.546, "band_gap_eV": 0.42, "least_direct_gap_eV": 0.42, "magnetic_order": "none"}, "measured": ["Measured at 293 K: a = 5.434 Å and c = 10.850 Å (Choubrac et al., Inorganic Chemistry, 2012; COD 4328658). The relaxed volume is 1.7% smaller. In the measured cell, the relaxed fractional coordinates put every atom within 0.06 Å of its measured place."], "notes_on_the_results": {"notes": ["Relaxed Cu₂ZnSnS₄: space group I-4, 8 atoms in the primitive cell, 19.69 Å³ per atom, 4.63 g/cm³", "Neighbours: Cu1 has 4 S at 2.29 Å [CuS₄ tetrahedron]. Cu2 has 4 S at 2.29 Å [CuS₄ tetrahedron, angles 105 to 112°]. Zn has 4 S at 2.34 Å [ZnS₄ tetrahedron]. Sn has 4 S at 2.44 Å [SnS₄ tetrahedron]. S has 2 Cu at 2.29 Å, 1 Zn at 2.34 Å and 1 Sn at 2.44 Å. The shortest Cu–Zn distance is 3.82 Å, Cu–Sn 3.82 Å, Cu–Cu 3.82 Å and Zn–Sn 3.82 Å.", "Formation energy: −0.546 eV per atom, from fcc Cu (space group Fm-3m), hcp Zn (space group P6_3/mmc), grey Sn (space group Fd-3m) and orthorhombic S₈ (space group Fddd).", "Magnetism: no moments survive from a start with parallel spins.", "Band gap (SCAN): 0.42 eV, direct, at Γ."]}, "run_times": {"this_calculation": ["VASP, SCAN single point, 2 runs (8 atoms): 2.3 min (32 k-points, spin-polarised, light settings) and 3.0 min (128 k-points) on 4 vCPUs (Intel Xeon).", "The learned potential PET-OMat, finite-difference Hessian to precondition DFT's relaxation (8 atoms): 9 s on 4 vCPUs (Intel Xeon).", "VASP, SCAN relaxation (8 atoms, 75 k-points, 3 steps): 4.7 min on 16 vCPUs (AMD EPYC).", "VASP, SCAN single point with band energies (8 atoms, 128 k-points, bands at 129 k-points): 3.7 min on 16 vCPUs (AMD EPYC).", "Together these used 2.6 vCPU-hours."]}}